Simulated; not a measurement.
{"formula": "Sc11Ru4", "space_group": "Fm-3m", "property": "orbital make-up of the electronic states", "method": {"name": "r²SCAN, with Löwdin's projections of the states", "program": "our DFT code", "known_error": "In our tests on 61 crystals, our DFT code and VASP agreed within 0.05 eV on a centre and 1 point on a share nine times in ten, but another choice of orbitals often changes a share by 10 to 60% of itself, and typically moves a centre by 0.1 eV, or by 0.3 for an early metal's d and 0.7 for a metal's p."}, "notes": ["Our DFT code projects the states on free atoms' orbitals, made orthogonal by Löwdin's method, and our own script averages over energy, so counts and shares are approximate.", "A shell's centre is the mean energy of the middle 80% of its filled states, over all its element's atoms, and its marks are the means around their 10% and 90% points. Its count includes its share of the bonds, so a formally empty shell has one too.", "Energies are from the Fermi level, and states are counted down to −12 eV, or −17 for Sc 3d. A shell may have gaps between its marks, so its centre is a mean and needn't be a level. Weight in a distant band can pull a mark far out, and the centre too.", "Densities of states are of both spins, and are converged to about 5%, except beside narrow peaks and in dips. Those at the Fermi level are averaged over about 0.1 eV, so beside a steep edge they take in its tail.", "The rest of the states lies in shells that aren't named, such as most elements' outer s, or in no orbital, as between the atoms. Most metals' empty p shells aren't projected on, so their neighbours' counts and shares take in part of that weight.", "The d shell of Sc is wide enough to take in part of the neighbours' states, so its weight in the filled states and at the Fermi level can be too high."], "structure": {"cell": {"a": 13.336}, "sites": [["Sc", "24e", 0.1974, 0, 0], ["Sc", "32f", 0.156, 0.156, 0.156], ["Sc", "32f", 0.3835, 0.3835, 0.3835], ["Ru", "4a", 0, 0, 0], ["Ru", "4b", 0.5, 0.5, 0.5], ["Ru", "24d", 0, 0.25, 0.25]], "relaxed_in": "r²SCAN", "starting_structure": "a calculated one from the Materials Project"}, "values": {"filled_shells": {"Sc 3d": {"electrons_per_atom": 1.8, "centre_eV": -1.47, "lower_mark_eV": -2.8, "upper_mark_eV": -0.2}, "Ru 4d": {"electrons_per_atom": 7.6, "centre_eV": -1.99, "lower_mark_eV": -2.8, "upper_mark_eV": -1.2}}, "states_at_the_fermi_level_per_eV_per_atom": 0.45, "mean_states_per_eV_per_atom_in_ranges_from_the_fermi_level": {"−1.5 to 0 eV": 0.79, "−0.3 to 0 eV": 1.01, "0 to 0.3 eV": 0.62, "0 to 1.5 eV": 0.88}, "shares_at_the_fermi_level_percent": {"Sc 3d": 69, "Ru 4d": 11, "the rest": 21}, "states_at_the_fermi_level_per_eV_per_atom_of_its_element": {"Sc 3d": 0.43, "Ru 4d": 0.18}}, "ground_state": {"method": "r²SCAN", "program": "our DFT code", "energy_above_hull_meV_per_atom": 0, "magnetic_order": "none"}, "notes_on_the_results": {"notes": ["Within 1.5 eV of the Fermi level the density of states, per eV and atom and averaged over about 0.1 eV, is highest (1.46) at the upper end of that range. Within 1.5 eV of the Fermi level it is lowest (0.42) at −0.80 eV."]}, "run_times": {"this_property": ["Our DFT code, r²SCAN single point with density of states (30 atoms, 5×5×5 k-mesh, 9×9×9 k-mesh for the density of states): 48 s on 16 vCPUs (AMD EPYC)."]}}